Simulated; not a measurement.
{"formula": "RbLiMgS2", "space_group": "I-4m2", "property": "effective masses", "method": {"name": "r²SCAN without spin–orbit coupling or phonons, as the bare bands' conductivity masses, averaged over each edge's carriers at 300 K", "program": "The DFT code and BoltzTraP2 26.3.1", "known_error": "In our tests against HSE06 with spin–orbit coupling, r²SCAN's mean masses were 8% off for the electrons of 12 semiconductors and 13% off for the holes of nine, which were mostly too light."}, "notes": ["A carrier's mass is the harmonic mean over directions.", "The distance to the next band is the least at one k-point, among the states within 0.1 eV of the edge.", "Coordinates of k are in the reciprocal axes of the conventional cell.", "The remaining notes are on the crystal's structure and ground state.", "The gap in r²SCAN is typically 20 to 30% too narrow, by our tests."], "structure": {"cell": {"a": 4.134, "c": 13.667}, "sites": [["Rb", "2a", 0, 0, 0], ["Li", "2c", 0, 0.5, 0.25], ["Mg", "2d", 0, 0.5, 0.75], ["S", "4e", 0, 0, 0.3465]], "relaxed_in": "r²SCAN", "starting_structure": "a calculated one, made by putting other elements into a structure from the Materials Project or the Crystallography Open Database and relaxing it with the learned potential PET-OMat"}, "values": {"electron_mass_mₑ": 0.32, "electron_masses_by_direction_mₑ": {"in the ab plane": 0.3, "along c": 0.35}, "electron_density_of_states_mass_mₑ": 0.31, "effective_density_of_conduction_states_at_300_K_per_cm3": 4.4e+18, "conduction_bottom_at": "Γ", "distance_to_the_next_conduction_band_eV": 0.86, "hole_mass_mₑ": 1.5, "hole_masses_by_direction_mₑ": {"in the ab plane": 1.9, "along c": 1.1}, "hole_density_of_states_mass_mₑ": 3.7, "effective_density_of_valence_states_at_300_K_per_cm3": 1.8e+20, "valence_top_at": "near k = (0.2, 0.2, 0)", "distance_to_the_next_valence_band_eV": 0.21}, "ground_state": {"method": "r²SCAN", "program": "dft", "energy_above_hull_meV_per_atom": 0, "magnetic_order": "none"}, "run_times": {"this_property": ["r²SCAN single point with band energies, 7 runs (5 atoms, 72 k-points): from 6 s (bands at 48 k-points) to 25 s (bands at 320 k-points) on 4 vCPUs (Intel Xeon), summing to 87 s.", "BoltzTraP2, band interpolation and Boltzmann transport (5 atoms, 4 bands, 541 irreducible k-points): 18 s on 4 vCPUs (Intel Xeon).", "Together these used 7.0 vCPU-minutes."]}}